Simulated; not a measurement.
{"material": "amorphous SiO₂/largely crystalline HfO₂ with an oxide layer of 75% Li and 25% Ca", "family": "dipole layers between amorphous silica and largely crystalline hafnia", "design": {"dopant": "Li", "codopant": "Ca", "share": 25}, "added_cations_1e14_per_cm2": {"Ca": 1.81, "Li": 5.44}, "method": "Learned potentials made this structure. NEP89 quenched the two films, and PET-MAD relaxed them, and then, with every mass set to 25 u, melted the middle of the stack at 5000 K, held it at 3200 K for 4.5 ps, cooled it to 1400 K in 9 ps and then to 100 K, and relaxed it. r²SCAN at 500 eV (PAW, Γ point, dipole correction) then relaxed it for up to 12 steps, towards 0.12 eV/Å. Atoms tagged 0 stayed where the potentials put them, and those tagged 2 moved as one body. The undoped stacks' and crystalline oxides' values were calculated beforehand in the DFT code, with the same PAW files. A threshold shift is the vacuum step of a blank, which is the same stack with a layer of HfO₂, less this stack's.", "check_against_measurements": "This method missed its check: for six elements, differences between mean shifts were 0.32 V off, where 0.25 was allowed and predicting no change gives 0.44. That supports a large change's direction, and not its size. The other quantities are unchecked. No measured shift was compared for Ca. No measured shift was compared for Li.", "limits": "There is no silicon channel, gate metal or fixed charge, and the layer was put at the interface by hand. The potentials have no explicit long-range electrostatics. PET-MAD's energies favour large dipoles more than r²SCAN's do, so it probably exaggerates differences between layers. The slab's free faces can set its gap. The melt's height is fixed by an assumed volume for each oxide, which the added thickness mostly repeats.", "note": "This is one small glass. Its step scatters from glass to glass by 0.6 to 1.2 V, depending on the layer, so only the mean of many is a prediction. A state's shares are as the DFT code divides it among the atoms, and another division would give other shares.", "zero_of_the_shifts": "The blank only adds HfO₂ to HfO₂, which should shift nothing, yet its vacuum step lies 0.26 ± 0.05 V from that of the stack with no layer, for an unknown cause. So the zero of these shifts is unsure by about that much, and those from the blank were mostly more negative than the measured ones.", "threshold_shift_of_all_cells_V": {"mean": -0.872, "standard_error": 0.086, "cells": 127, "mean_from_the_stack_with_no_layer": -0.613}, "r2SCAN": {"vacuum_step_hafnia_less_silica_eV": -2.186, "slab_gap_eV": 2.311, "highest_filled_state_shares": {"Si": 0.07, "O": 0.93, "Hf": 0.0, "Li": 0.0, "Ca": 0.0}, "lowest_empty_state_shares": {"Si": 0.01, "O": 0.41, "Hf": 0.58, "Li": 0.0, "Ca": 0.0}, "threshold_shift_V": 0.353, "largest_force_left_eV_per_angstrom": 0.196, "dopants": {"Ca": {"effective_coordination_number": 4.61, "oxygen_bond_angstrom": 2.314, "share_of_its_oxygens_on_Si": 0.67, "share_of_its_oxygens_on_Hf": 0.56}, "Li": {"effective_coordination_number": 2.85, "oxygen_bond_angstrom": 1.95, "share_of_its_oxygens_on_Si": 0.75, "share_of_its_oxygens_on_Hf": 0.38}}, "Si_O_Si_bridges": 41, "oxygens_on_one_Si": 14, "O_O_bonds": 0}, "structure_from_the_learned_potentials": {"cell_angstrom": [10.5, 10.5, 28.0], "elements": "Si O O O O Si O Si O O O O O O O O Si O O O O Si Si O Si Si Si Si O O O O O O O O O Si O O O Si Si O O O Si O Si Si Si Si O O Si O O O O O O O Si Si O O Si Si O Si O O Hf O O O Hf O O Hf O Hf Hf Hf O O O Hf Hf Hf O O O O O O O O O O O Hf O Hf Hf O O O Hf Hf O Hf O Hf O O O O O Hf Hf O O O O O Hf O O O O Hf Hf O Hf O O O O O O O Hf Hf Li O O Li Ca O Li Li O O Li Ca Li", "tags": "1111100110011010000000000111011101111111110010011001101101101011000000012121111111212112121212121221222211211111112122222122211122122111222212221111111111111", "positions_angstrom": [[2.54, 9.628, 11.068], [4.163, 4.197, 9.443], [7.585, 7.128, 11.627], [2.306, 8.021, 11.121], [3.974, 10.263, 10.557], [8.188, 0.898, 6.923], [1.486, 5.811, 5.274], [3.299, 10.109, 13.978], [3.258, 6.093, 15.513], [5.612, 6.841, 7.27], [10.018, 4.666, 8.533], [7.561, 4.654, 12.101], [7.501, 2.065, 13.014], [2.063, 1.444, 7.894], [8.771, 9.141, 10.502], [3.98, 1.221, 5.945], [5.26, 0.381, 6.516], [0.76, 6.857, 7.589], [5.217, 0.581, 8.116], [10.128, 4.132, 6.027], [8.543, 2.496, 7.249], [6.962, 6.324, 8.069], [1.515, 7.2, 6.183], [6.756, 0.891, 6.111], [4.861, 9.972, 9.224], [1.352, 6.699, 11.132], [10.142, 2.216, 11.02], [8.199, 1.88, 14.51], [9.312, 0.175, 5.948], [5.782, 2.946, 11.298], [5.261, 5.539, 11.603], [1.647, 3.575, 13.955], [3.102, 7.544, 6.396], [10.272, 7.059, 11.174], [4.115, 0.979, 14.018], [2.4, 10.158, 12.591], [6.273, 9.458, 9.842], [1.844, 4.058, 12.419], [1.493, 10.287, 10.07], [10.476, 1.707, 9.498], [6.822, 5.601, 9.539], [2.382, 2.739, 17.877], [1.259, 4.335, 5.987], [4.125, 8.691, 8.531], [1.604, 5.822, 9.813], [7.865, 5.227, 7.203], [2.407, 1.551, 6.263], [8.582, 2.724, 10.757], [7.359, 3.047, 11.751], [0.943, 5.465, 8.41], [9.067, 4.085, 7.282], [7.747, 9.169, 9.232], [8.237, 1.049, 17.341], [0.387, 9.993, 7.813], [9.013, 7.968, 11.639], [9.486, 2.788, 14.775], [1.448, 0.438, 5.567], [10.202, 1.148, 12.202], [4.259, 8.788, 14.063], [7.754, 7.709, 8.502], [3.398, 3.621, 12.008], [8.077, 10.421, 8.268], [6.805, 5.81, 11.141], [4.578, 4.14, 10.916], [0.643, 8.482, 5.63], [5.111, 9.277, 6.191], [0.287, 9.986, 6.19], [4.492, 8.036, 7.075], [2.027, 2.975, 5.53], [0.948, 0.635, 8.814], [1.867, 4.512, 7.49], [0.714, 3.414, 11.426], [8.409, 9.783, 21.188], [8.648, 6.327, 18.944], [4.528, 9.776, 22.674], [5.858, 2.673, 18.679], [9.932, 0.974, 18.464], [9.289, 8.609, 13.06], [8.814, 2.893, 18.952], [2.025, 6.342, 17.194], [6.954, 2.452, 15.428], [4.691, 8.062, 18.64], [0.575, 1.022, 22.285], [4.687, 7.431, 15.388], [7.294, 1.034, 20.905], [0.696, 6.347, 18.858], [8.536, 8.137, 16.974], [5.826, 1.029, 22.298], [7.214, 6.31, 17.186], [3.166, 6.267, 21.194], [8.657, 9.739, 19.038], [1.72, 9.769, 22.712], [3.059, 4.059, 17.178], [4.529, 6.271, 22.676], [3.383, 6.234, 18.873], [1.721, 6.266, 22.713], [0.675, 9.76, 18.84], [6.974, 6.283, 22.726], [1.724, 2.768, 22.712], [0.61, 5.03, 16.703], [4.579, 4.527, 20.71], [0.577, 8.02, 22.289], [4.575, 1.024, 20.713], [0.576, 4.519, 22.288], [1.95, 9.84, 17.208], [2.111, 10.013, 15.109], [4.532, 2.779, 22.667], [5.986, 4.565, 17.042], [7.36, 2.96, 17.332], [10.004, 8.03, 18.574], [8.5, 4.662, 17.017], [4.704, 0.921, 18.581], [3.408, 2.767, 19.161], [10.007, 4.681, 18.435], [9.822, 1.034, 20.701], [3.375, 9.786, 18.974], [9.826, 8.028, 20.705], [4.579, 8.019, 20.716], [9.779, 9.783, 22.659], [5.825, 4.529, 22.3], [8.412, 6.283, 21.194], [6.436, 6.427, 15.215], [7.297, 8.031, 20.908], [6.975, 2.78, 22.72], [6.971, 9.78, 22.717], [5.649, 0.488, 16.891], [4.728, 4.542, 18.57], [5.945, 9.726, 19.045], [2.048, 1.019, 20.897], [9.78, 6.277, 22.667], [5.894, 6.336, 18.759], [8.41, 2.784, 21.189], [3.165, 9.77, 21.195], [3.418, 8.169, 16.997], [7.221, 9.79, 17.497], [1.739, 5.698, 12.359], [9.823, 4.531, 20.704], [2.052, 8.018, 20.904], [7.296, 4.536, 20.91], [2.048, 4.519, 20.899], [0.825, 2.773, 18.308], [9.782, 2.779, 22.661], [5.828, 8.026, 22.303], [3.164, 2.771, 21.19], [4.372, 1.852, 12.39], [0.82, 8.035, 16.87], [8.549, 0.305, 14.618], [2.939, 4.287, 15.159], [9.814, 9.033, 15.146], [2.92, 1.301, 17.292], [8.831, 10.46, 12.658], [5.427, 1.31, 15.229], [5.943, 8.151, 16.963], [0.305, 0.467, 16.693], [0.08, 4.204, 15.08], [0.727, 1.438, 14.201], [6.987, 5.228, 13.929]]}, "structure_after_r2SCAN": {"cell_angstrom": [10.5, 10.5, 28.0], "elements": "Si O O O O Si O Si O O O O O O O O Si O O O O Si Si O Si Si Si Si O O O O O O O O O Si O O O Si Si O O O Si O Si Si Si Si O O Si O O O O O O O Si Si O O Si Si O Si O O Hf O O O Hf O O Hf O Hf Hf Hf O O O Hf Hf Hf O O O O O O O O O O O Hf O Hf Hf O O O Hf Hf O Hf O Hf O O O O O Hf Hf O O O O O Hf O O O O Hf Hf O Hf O O O O O O O Hf Hf Li O O Li Ca O Li Li O O Li Ca Li", "tags": "1111100110011010000000000111011101111111110010011001101101101011000000012121111111212112121212121221222211211111112122222122211122122111222212221111111111111", "positions_angstrom": [[2.536, 9.673, 11.035], [4.18, 4.367, 9.305], [7.606, 7.144, 11.627], [2.353, 8.07, 11.153], [3.966, 10.327, 10.535], [8.188, 0.898, 6.923], [1.486, 5.811, 5.274], [3.317, 10.432, 13.778], [3.136, 6.51, 15.254], [5.612, 6.841, 7.27], [10.018, 4.666, 8.533], [7.492, 4.643, 12.144], [7.428, 1.965, 12.862], [2.063, 1.444, 7.894], [8.753, 9.188, 10.467], [3.98, 1.221, 5.945], [5.26, 0.381, 6.516], [0.76, 6.857, 7.589], [5.217, 0.581, 8.116], [10.128, 4.132, 6.027], [8.543, 2.496, 7.249], [6.962, 6.324, 8.069], [1.515, 7.2, 6.183], [6.756, 0.891, 6.111], [4.861, 9.972, 9.224], [1.347, 6.788, 11.129], [10.089, 2.26, 10.971], [8.012, 2.018, 14.426], [9.312, 0.175, 5.948], [5.741, 3.022, 11.155], [5.236, 5.607, 11.557], [1.632, 3.718, 13.873], [3.102, 7.544, 6.396], [10.291, 7.197, 11.276], [4.086, 1.314, 13.691], [2.308, 10.343, 12.481], [6.265, 9.455, 9.849], [1.83, 4.141, 12.321], [1.47, 10.25, 10.03], [10.476, 1.721, 9.478], [6.872, 5.616, 9.56], [2.254, 3.169, 17.576], [1.259, 4.335, 5.987], [4.125, 8.691, 8.531], [1.548, 5.881, 9.825], [7.865, 5.227, 7.203], [2.407, 1.551, 6.263], [8.546, 2.791, 10.691], [7.295, 3.073, 11.667], [0.943, 5.465, 8.41], [9.067, 4.085, 7.282], [7.729, 9.168, 9.208], [8.144, 1.609, 17.13], [0.387, 9.993, 7.813], [8.97, 8.06, 11.637], [9.421, 2.749, 14.59], [1.448, 0.438, 5.567], [10.096, 1.182, 12.147], [4.299, 9.141, 13.792], [7.754, 7.709, 8.502], [3.344, 3.708, 11.832], [8.077, 10.421, 8.268], [6.805, 5.832, 11.165], [4.549, 4.264, 10.777], [0.643, 8.482, 5.63], [5.111, 9.277, 6.191], [0.287, 9.986, 6.19], [4.492, 8.036, 7.075], [2.027, 2.975, 5.53], [0.948, 0.635, 8.814], [1.867, 4.512, 7.49], [0.666, 3.444, 11.407], [8.283, 10.255, 20.881], [8.524, 6.772, 18.657], [4.402, 10.248, 22.368], [5.725, 3.158, 18.474], [9.849, 1.398, 18.17], [9.117, 8.85, 13.002], [8.669, 3.416, 18.698], [1.908, 6.758, 16.927], [6.881, 3.03, 15.101], [4.654, 8.564, 18.33], [0.448, 1.494, 21.978], [4.628, 7.772, 15.111], [7.168, 1.506, 20.598], [0.569, 6.783, 18.583], [8.454, 8.521, 16.681], [5.699, 1.501, 21.992], [7.118, 6.774, 16.882], [3.04, 6.739, 20.887], [8.534, 10.192, 18.663], [1.593, 10.241, 22.406], [2.918, 4.498, 16.892], [4.402, 6.743, 22.369], [3.255, 6.674, 18.6], [1.594, 6.739, 22.406], [0.578, 10.203, 18.604], [6.847, 6.755, 22.42], [1.597, 3.24, 22.405], [0.476, 5.452, 16.414], [4.452, 4.999, 20.404], [0.45, 8.492, 21.983], [4.448, 1.496, 20.406], [0.449, 4.992, 21.982], [1.892, 10.223, 16.987], [2.187, 10.383, 14.953], [4.405, 3.251, 22.361], [5.837, 4.992, 16.768], [7.207, 3.431, 17.114], [9.881, 8.482, 18.289], [8.37, 5.1, 16.701], [4.621, 1.395, 18.272], [3.26, 3.224, 18.864], [9.869, 5.139, 18.141], [9.695, 1.506, 20.394], [3.278, 10.25, 18.682], [9.699, 8.5, 20.399], [4.452, 8.491, 20.409], [9.652, 10.255, 22.352], [5.699, 5.001, 21.994], [8.285, 6.755, 20.887], [6.338, 6.727, 14.948], [7.17, 8.503, 20.602], [6.848, 3.252, 22.414], [6.845, 10.253, 22.411], [5.578, 1.116, 16.565], [4.576, 5.008, 18.281], [5.85, 10.231, 18.618], [1.921, 1.491, 20.59], [9.654, 6.75, 22.36], [5.77, 6.812, 18.427], [8.283, 3.256, 20.883], [3.038, 10.242, 20.889], [3.348, 8.575, 16.739], [7.172, 10.32, 16.97], [1.725, 5.774, 12.337], [9.697, 5.003, 20.398], [1.926, 8.49, 20.597], [7.17, 5.008, 20.603], [1.922, 4.991, 20.592], [0.689, 3.183, 17.988], [9.656, 3.251, 22.354], [5.701, 8.499, 21.996], [3.038, 3.243, 20.884], [4.31, 1.888, 11.948], [0.732, 8.461, 16.616], [7.91, 0.429, 14.892], [2.805, 4.718, 14.937], [9.736, 9.37, 14.981], [2.782, 1.736, 17.002], [8.571, 10.608, 12.351], [5.306, 1.858, 14.892], [5.874, 8.618, 16.599], [0.166, 0.762, 16.393], [-0.054, 4.325, 14.899], [0.795, 1.638, 14.008], [6.788, 4.986, 14.173]]}, "run_times": ["melt and quench of 2 cells with the learned potential PET-MAD, 64 runs (157 atoms): 1,968 to 5,883 s each on 4 vCPUs (AMD EPYC, Intel Xeon).", "r²SCAN relaxation, 127 runs (157 atoms): 94 to 970 s each on 16 vCPUs (AMD EPYC, Intel Xeon).", "HSE06 single point, 4 runs (157 atoms): 369 to 795 s each on 16 vCPUs (AMD EPYC, Intel Xeon)."]}